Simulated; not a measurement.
{"formula": "AuHg3Br", "space_group": "R-3m", "property": "optical response and colour of a metal", "method": {"name": "r²SCAN+rVV10", "program": "dft", "known_error": "In our tests on 21 metals, its reflectance near 633 nm missed the measured one by 4 percentage points in the median, but by 19 to 28 in copper, TiN and AuAl₂, and in an earlier test by 38 in VN."}, "notes": ["The spectrum is that of independent particles, without local fields or spin–orbit coupling. The free electrons' damping isn't calculated, but taken as 0.1 eV. The transitions between bands are smeared by 0.1 eV, and their lifetimes, which would smooth peaks and dips, are left out.", "A reflectance is a flat surface's at normal incidence, and the colour is that of its mirror reflection in daylight. They and ε are means over polarisations. The film is free-standing and has that mean ε, and the sunlight is AM1.5G. The sphere is far smaller than the wavelength, and a value for a range is a mean over photon energy. The dip is the lowest clear local minimum from 390 to 750 nm, and its place is only rough.", "r²SCAN+rVV10 puts the filled d bands of Au too high, so any transitions from them begin too low, in a true metal by some tenths of an eV.", "The lowest plasmon is taken as the first energy at which ε₁ rises through zero with an ε₂ under 2, or under 5 if that zero is sharp."], "caution": "The crystal's structure or ground state is in some doubt; see the notes after the results.", "values": {"unscreened_plasma_energy_of_free_electrons_eV": 4.2, "least_unscreened_plasma_energy_over_polarisations_eV": 3.83, "polarisation_of_plasmon_and_onset": "along c", "lowest_plasmon_eV": null, "interband_onset_eV": null, "reflectance_percent": {"450 nm": 47, "550 nm": 38, "633 nm": 37, "650 nm": 37}, "permittivity_at_633_nm": {"ε1": 5.8, "ε2": 9.7}, "dip_in_reflectance": {"wavelength_nm": 610, "reflectance_percent": 36}, "interband_ε2": {"0.5 eV": 6.9, "0.75 eV": 9.0, "1 eV": 10, "1.25 eV": 5.4, "1.5 eV": 5.7, "2 eV": 9.4, "3 eV": 7.8, "5 eV": 5.9}, "colour_CIELAB": {"L*": 69, "a*": -1, "b*": -9, "C*": 9}, "sunlight_absorbed_by_an_opaque_piece_percent": 54, "daylight_through_a_10_nm_film_percent": 36, "width_of_hyperbolic_range_eV": 0.08, "absorption_of_a_small_sphere_in_water_um2_per_um3": {"400 to 700 nm": 19, "700 to 1350 nm": 11}, "mean_interband_ε2_from_800_to_2500_nm": 7.7}, "structure": {"cell": {"a": 8.364, "c": 6.871}, "sites": [["Au", "3a", 0, 0, 0], ["Hg", "9d", 0.5, 0, 0.5], ["Br", "3b", 0, 0, 0.5]], "relaxed_in": "r²SCAN+rVV10", "starting_structure": "a calculated one from the Alexandria database"}, "ground_state": {"method": "r²SCAN+rVV10", "program": "dft", "energy_above_hull_meV_per_atom": 75, "magnetic_order": "none"}, "notes_on_the_results": {"notes": ["The free electrons' plasma energy is 4.20 eV (3.8 across c and 4.9 along c). The plasmon is given for light polarised along c, where the crystal conducts best. That polarisation's ε₁ first rises through zero at 1.88 eV, but with an ε₂ of 6.0 that is too damped to count as a plasmon. That polarisation has no plasmon up to 23 eV.", "Up to 8 eV, the mean ε₂ of the transitions between bands has local peaks of 12 at 0.9 eV, 16 at 2.5 eV and 5.9 at 5.0 eV. For light polarised along c, the ε₂ of the transitions between bands is already over 1 at 0.3 eV, the lowest energy that is looked at, so no onset is given.", "At 633 nm, depending on the polarisation, it reflects 39% across c and 32% along c, a contrast of 6 points by the unrounded values.", "Between 0.5 and 5 eV, a small sphere of it in water absorbs with its most prominent peak at 4.48 eV, where its cross-section for each volume is 71 μm² per μm³ and ε is −1.1 + 5.3i for the polarisation that absorbs most. The sphere's plasmon needs ε₁ near −3.5 and a small ε₂.", "From 1.38 eV to 1.46 eV the crystal is hyperbolic: ε₁ is negative for one polarisation and positive for another, and in both larger in size than ε₂. The loss matters least at 1.42 eV, where ε is 6.4 + 5.7i across c and −6.9 + 6.1i along c. Its lower end is set by the positive ε₁, and just beyond it ε is 5.3 + 5.4i across c. Its upper end is set by the negative ε₁, and just beyond it ε is −5.7 + 5.8i along c.", "The remaining notes are on the crystal's structure and ground state.", "The crystal's relaxation began in space group C2/m with 10 atoms in the primitive cell, and ended within 0.03 Å of the higher symmetry of space group R-3m.", "Started from a learned potential's guess instead, DFT relaxes the crystal into another form, with space group Imma and 26.93 Å³ per atom, which is 19 meV per atom lower, and which the energy above the hull doesn't count."]}, "run_times": {"this_property": ["r²SCAN+rVV10 single point with independent-particle optics (5 atoms, 8×8×8 k-mesh, 83 bands, k·p interpolation between the k-points): 49 s on 4 vCPUs (Intel Xeon)."]}}